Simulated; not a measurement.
{"formula": "Ag3AsS3", "space_group": "C2/c", "property": "point defect", "of": {"defect": "S vacancy", "site": ["S", "8f", 0.1584, 0.1965, 0.5863]}, "method": {"name": "r²SCAN supercell at one k-point, searched from several starting structures in PBEsol, corrected for its size, and set against HSE06's band edges", "program": "VASP 6.6.1, with our DFT code for the band edges and the permittivity, and pydefect 0.10.1 for the correction", "known_error": "Seven anion vacancies' levels were 0.6 eV from measured ones on average; formation energies were 0.5 eV off for Schottky and Frenkel pairs, nearly all in halides, and a like calculation of neutral oxygen vacancies was 0.8 eV off."}, "notes": ["Only the nearest neighbours are listed, so longer bonds may be left out.", "The remaining notes are on the crystal's structure and ground state.", "r²SCAN puts Cu's and Ag's filled d levels too high, so such a compound's gap is typically 0.6 to 1.1 eV too narrow, and can close."], "caution": "Some of these results are doubtful; see the notes after them.", "structure": {"cell": {"a": 12.019, "b": 6.366, "c": 16.974, "beta": 110.05}, "sites": [["Ag", "8f", 0.0639, 0.0848, 0.4386], ["Ag", "8f", 0.1377, 0.4587, 0.3651], ["Ag", "8f", 0.133, 0.0355, 0.7133], ["As", "8f", 0.1493, 0.4424, 0.0732], ["S", "8f", 0.0769, 0.3558, 0.1755], ["S", "8f", 0.1584, 0.1965, 0.5863], ["S", "8f", 0.1589, 0.1438, 0.8583]], "relaxed_in": "r²SCAN", "starting_structure": "a measured one from the Crystallography Open Database"}, "values": {"stable_charges": null, "transition_levels": null, "formation_energy_with_fermi_level_at_valence_band_top_eV": null, "formation_energy_with_fermi_level_in_mid_gap_eV": null}, "ground_state": {"method": "r²SCAN", "program": "our DFT code", "energy_above_hull_meV_per_atom": 0, "magnetic_order": "none"}, "notes_on_the_results": {"notes": ["Charges from +2 to −2 were calculated, in a supercell of 84 atoms whose images lie 11.3 Å apart. There, at one mean-value k-point, away from Γ, VASP relaxed 14 defect structures with PBEsol, and then, with r²SCAN, the best at each charge that the defect held. A relaxation stops, often at its first step in the second functional, once it is predicted to gain under 4 meV more in the first or 8 meV in the second, and that gain is counted. One that runs out of steps may have up to 50 meV left. The size correction (after Kumagai and Oba) uses a static permittivity taken as 10.1 to 13.7 by axis. In our DFT code's perturbation theory with r²SCAN a polar vibration is too near zero in frequency to fix the permittivity, and that vibration is taken as real and very soft. Of three sites it is on the one that is lowest at a charge of +2, by 0.04 and 0.29 eV in PBEsol. Its other charges were started only there, and on another site its levels may differ.", "The band edges are HSE06's, by our DFT code, 2.6 eV apart. Aligned by the mean electrostatic potential, HSE06's valence-band top lies 0.45 eV below r²SCAN's, and its conduction-band bottom 0.20 eV above r²SCAN's, whose gap is 1.98 eV with the supercell's settings. Unless it is said below, a deep level stays put while those edges move, so its depth changes by that edge's shift.", "The defect's levels aren't settled, since at a charge of −2 the whole cell rearranged. Started from the same rearrangement, the perfect supercell gains nothing that matters in PBEsol, so the rearrangement is the defect's own, and reaches too far for this cell.", "The study goes on without counting those runs of the defect, so none of the numbers below is settled. That leaves no calculated state at a charge of −2, though one there may be stable. It may lie far lower, so any formation energy below may be far too high, and any charge beyond those that were calculated is a guess. As the Fermi level rises through the gap, the defect's charge goes from +2 to 0, then −1. (+2/0) lies 0.46 eV above the valence-band top and 2.17 eV below the conduction-band bottom. It takes more than one electron at once, but there the charge +1 lies 0.08 eV higher, so near that a negative U isn't shown. (0/−1) lies 1.76 eV above the valence-band top and 0.87 eV below the conduction-band bottom.", "At a charge of +2, one Ag atom nearby moves 1.4 Å away from the site, and then has 2 S at 2.46 to 2.50 Å and 1 As at 2.66 Å, while 3 other Ag atoms move 1.0 to 1.2 Å. At a charge of 0, one Ag atom nearby moves 1.1 Å towards the site, and then has 1 As at 2.71 Å, 2 S at 2.74 to 3.00 Å and 3 Ag at 2.85 to 2.89 Å, while one other Ag atom moves 0.8 Å towards the site. At a charge of −1, with one unpaired electron and 34% of the atoms' spin on one As and one Ag, one Ag atom nearby moves 1.2 Å towards the site, and then has 1 As at 2.65 Å, 1 S at 2.72 Å and 3 Ag at 2.81 to 2.92 Å, while 2 other Ag atoms move 0.7 to 0.8 Å.", "Formation energy, not settled: 1.36 eV with the Fermi level in mid-gap (0.43 eV at the valence-band top and 0.48 eV at the conduction-band bottom), under the conditions of growth that favour the defect most, with a chemical potential, counted from the element at 0 K, of −0.37 eV for S, in equilibrium with elemental Ag and solid Ag₂AsS₂ from the Materials Project. Under the conditions that favour it least, it costs 0.35 eV more.", "At a charge of −1 the defect can capture a hole from the valence-band top, which frees 1.76 eV. Its luminescence isn't settled, since its levels aren't, so these numbers are only for information. The atoms then move, by 13.4 amu^½ Å in mass-weighted distance, and give 0.31 eV to phonons, so the emission peaks at 1.44 eV. Of that relaxation, 0.07 eV is the correction for the cell's size, mostly for the ions' polarisation beyond it. The motion and its forces are only those within the cell. By the forces that set off that motion, the phonons' mean energy is 17 meV, and so the Huang–Rhys factor is 19. That makes the band 0.17 eV wide at half its height in the cold, and 0.31 eV at 300 K. The two states' parabolas cross 1.7 eV up, which is the classical barrier to capture without light. Any error in HSE06's gap passes into these energies.", "At a charge of −2 at least one starting structure didn't settle, or rearranged the whole cell, and is left out.", "These further numbers aren't settled. A state at a charge of −2 isn't counted, since the whole cell rearranged. If it is counted, then by r²SCAN's own states, at +2, +1, 0, −1 and −2, (0/−2) lies 1.19 eV below the conduction-band bottom."]}, "run_times": {"this_property": ["Our DFT code, r²SCAN single point (28 atoms, 15 k-points): 25 s on 4 vCPUs (Intel Xeon).", "Our DFT code, HSE06 single point with band energies (28 atoms, 15 k-points, bands at 5 k-points): 6.8 min on 16 vCPUs (AMD EPYC).", "Our DFT code, r²SCAN single point with band energies (28 atoms, 50 k-points, bands at 4 k-points): 12 s on 16 vCPUs (AMD EPYC).", "Our DFT code, r²SCAN DFPT Γ-point phonons, permittivity and Born charges with their ground state (28 atoms, 36 k-points, further k-points of its own for the field's response): 3.5 min on 16 vCPUs (AMD EPYC).", "pydefect, finite-size charge corrections, 16 runs: 1 to 2 s each on 4 vCPUs, summing to 22 s.", "Its runs, timed or not, include those on the perfect crystal, and any on an element, but not those behind its hull of competing phases."]}}